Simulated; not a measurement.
{"formula": "CsRb3Au2P2", "space_group": "Pm", "property": "Bader charges", "method": {"name": "r²SCAN+rVV10, with Bader's analysis of the density", "program": "our DFT code", "known_error": "In our tests on over 100 crystals, our DFT code's and VASP's mean charges of an element differed by 0.01 e in the median, and by about 0.3 e at most, in perchlorates, where our DFT code's match a calculation with all the electrons."}, "notes": ["A Bader charge is not an oxidation state: in a salt it's usually smaller, and in an alloy it also counts how the atoms share the space.", "Our own script averages the atoms' charges, and gives any maximum of the density on a bond between two like atoms of a non-metal or metalloid to those atoms.", "The values leave out spin–orbit coupling."], "caution": "The crystal's structure or ground state is in some doubt; see the notes after the results.", "structure": {"cell": {"a": 6.341, "b": 6.34, "c": 6.513, "beta": 107.67}, "sites": [["Cs", "1a", 0, 0, 0], ["Rb", "1a", 0.3481, 0, 0.6629], ["Rb", "1b", 0.0667, 0.5, 0.356], ["Rb", "1b", 0.7218, 0.5, 0.6927], ["Au", "2c", 0.5374, 0.2511, 0.1795], ["P", "1a", 0.7615, 0, 0.4272], ["P", "1b", 0.3054, 0.5, 0.9354]], "relaxed_in": "r²SCAN+rVV10", "starting_structure": "a calculated one from the Open Quantum Materials Database"}, "values": {"mean_charges_e": {"Cs": 0.7, "Rb": 0.75, "Au": -0.51, "P": -0.96}, "mean_basin_volumes_Å3": {"Cs": 35.7, "Rb": 28.3, "Au": 30.9, "P": 33.4}}, "ground_state": {"method": "r²SCAN+rVV10", "program": "our DFT code", "energy_above_hull_meV_per_atom": 6, "magnetic_order": "none"}, "notes_on_the_results": {"notes": ["The remaining notes are on the crystal's structure and ground state.", "At its size, the gap in r²SCAN+rVV10 is typically 20 to 40% too narrow, by our tests, and can be under half the real one."]}, "run_times": {"this_property": ["Our DFT code, r²SCAN+rVV10 single point with Bader charges (8 atoms, 150 k-points): 37 s on 4 vCPUs (AMD EPYC)."]}}